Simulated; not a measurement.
{"material": "amorphous Ge₄₂As₂₇Se₃₁", "family": "infrared chalcogenide glasses", "design": {"base": "Ge", "second": "Se", "second_percent": 31, "third": "As", "third_percent": 27, "fourth": null, "fourth_percent": 0}, "nominal_atomic_percent": {"As": 27.0, "Ge": 42.0, "Se": 31.0}, "method": "One cell of this glass, which learned potentials quenched from the melt and DFT then relaxed. One cell's values scatter about the glass's. The melts were cooled under a load, which was chosen to bring six trial glasses near their measured densities. So fast a quench leaves more disorder than a real glass has, and the composition may really crystallise or unmix. VASP then calculated the cells in r²SCAN+rVV10 at one k-point, without spin. A cell counts as relaxed if no force is over 0.15 eV/Å. A learned potential proposes how the ions follow a strain or a field, and directions in which it slides are pinned. That can leave one cell's modulus a fifth too high. The moduli are Voigt's averages, an upper bound. Neighbours are counted within 0.4 Å of the sum of their covalent radii but not across four-membered rings, and their means are over the atoms. The mean bond length averages each kind of bond's median. The formation energy is from the elements' crystals and molecules, whose runs had their own cutoff and k-meshes, with no correction. The electrons' responses are plain r²SCAN's. The spectrum is of independent electrons on a finer mesh, with the empty bands raised by HSE06's shift. Tauc's line is fitted where α is 100,000 to 400,000 per cm. The index is at 1550 nm, from that spectrum alone. The index leaves out the defects' absorption, below the Tauc gap or under 0.25 eV in r²SCAN. A nearly gapless cell's index can be a fifth from the others'.", "check_against_measurements": {"summary": "Against measurements on chalcogenide films and glasses, this method's mean error, and its root-mean-square error in a change, were: density 3% low and 4% (32 cases, and 1 with no value); Young's modulus 14% low and 20% (32 cases); index 7% high and 11% (18 cases); dielectric constant κ 4% high and 24% (8 cases, and 2 with no value); Tauc gap 22% low and 29% (27 cases). Over amorphous materials of all sorts, they were 1% high and 2% for 50 bond lengths, and 1% high and 13% for 53 coordination numbers. Between like materials the Tauc gap did no better than predicting no change. There were too few cases to judge dielectric constant κ. No formation energy or thermal conductivity was compared.", "properties": {"density": {"bar": "met", "least_change_taken_as_resolved": "10%"}, "Young's modulus": {"bar": "missed, with an error in a change of 20%, against a bar of 13% and 44% for predicting no change", "least_change_taken_as_resolved": "22%"}, "refractive index": {"bar": "missed, with an error in a change of 11%, against a bar of 3.5% and 22% for predicting no change", "least_change_taken_as_resolved": "13%"}, "mean bond length": {"bar": "missed, with an error in a change of 2.7% among films, against a bar of 2% and 22% for predicting no change", "least_change_taken_as_resolved": "4%"}, "mean coordination number": {"bar": "missed, with an error in a change of 13% (15% among films), against a bar of 10% and 69% for predicting no change", "least_change_taken_as_resolved": "17%"}}, "failed": {"Tauc gap, between like materials": "an error in a change of 29%, against a bar of 9% and 24% for predicting no change"}}, "atoms_in_the_cell": {"As": 26, "Ge": 41, "Se": 30}, "density_g_per_cm3": 4.67, "youngs_modulus_gpa": 30.115, "mean_coordination": 3.113, "mean_bond_length_angstrom": 2.448, "formation_energy_ev_per_atom": -0.02, "refractive_index": 3.875, "tauc_gap_ev": 0.664, "bulk_modulus_gpa": 22.472, "shear_modulus_gpa": 11.794, "hse06_gap_between_levels_at_gamma_ev": 0.874, "failures": ["It gave no response to a field. Its ε∞ was very uneven or far too large, as a level in the gap can make it, and is left out."], "structure_from_the_learned_potential": {"cubic_cell_side_angstrom": 13.665, "positions_angstrom": {"As": [[13.115, 5.464, 7.506], [11.666, 3.487, 7.135], [4.44, 3.224, 8.615], [5.42, 1.039, 4.479], [7.349, 10.357, 10.752], [13.407, 5.456, 2.178], [7.021, 12.552, 2.291], [4.502, 0.992, 11.917], [4.931, 5.195, 4.942], [11.361, 2.809, 9.538], [1.727, 1.395, 10.026], [10.461, 12.812, 10.748], [3.022, 5.148, 9.254], [6.457, 10.101, 7.329], [13.287, 1.748, 6.423], [12.278, 12.671, 9.038], [11.527, 5.15, 3.778], [2.797, 2.389, 6.927], [2.744, 6.227, 5.54], [4.841, 11.916, 1.439], [3.554, 0.279, 2.017], [7.56, 12.41, 12.12], [9.537, 1.703, 4.507], [8.925, 0.062, 9.036], [1.727, 4.857, 12.799], [2.843, 1.525, 13.616]], "Ge": [[1.44, 3.837, 10.562], [2.001, 9.987, 7.508], [7.186, 11.938, 8.863], [3.949, 5.283, 0.024], [0.228, 3.411, 0.578], [10.322, 10.452, 6.989], [11.415, 0.381, 5.527], [12.473, 6.106, 11.886], [7.519, 0.957, 1.126], [7.27, 2.052, 3.365], [9.411, 4.133, 5.594], [3.465, 9.16, 5.35], [7.384, 5.47, 12.224], [1.573, 12.561, 2.037], [1.37, 0.218, 12.178], [9.817, 10.432, 10.693], [13.485, 10.429, 8.94], [9.844, 4.527, 2.109], [10.479, 12.839, 7.408], [1.965, 5.448, 3.308], [8.426, 9.233, 6.025], [7.683, 10.015, 3.807], [0.917, 7.284, 12.693], [1.76, 4.666, 7.197], [5.823, 4.647, 7.169], [4.059, 13.261, 6.829], [6.25, 2.21, 13.071], [12.502, 12.122, 4.389], [8.479, 11.23, 0.529], [13.062, 13.491, 1.47], [10.291, 7.149, 12.302], [5.208, 12.431, 12.722], [1.913, 11.449, 12.187], [12.884, 4.719, 9.886], [10.44, 2.142, 2.299], [7.814, 7.838, 1.681], [13.197, 1.293, 8.889], [4.01, 2.936, 4.864], [8.924, 6.057, 0.419], [11.085, 7.598, 4.466], [4.67, 8.253, 7.48]], "Se": [[0.107, 10.177, 11.303], [1.241, 12.137, 4.342], [12.729, 1.799, 2.826], [5.382, 3.707, 1.047], [13.213, 7.546, 1.17], [2.273, 3.096, 3.217], [7.534, 3.258, 11.38], [3.37, 6.746, 1.84], [7.79, 3.327, 7.266], [9.776, 0.902, 0.416], [2.077, 12.292, 8.097], [5.447, 13.507, 8.841], [11.854, 4.039, 13.01], [6.901, 9.345, 0.128], [10.65, 9.501, 12.695], [8.651, 6.724, 10.613], [5.185, 11.213, 5.615], [3.078, 8.625, 9.201], [11.577, 11.796, 2.223], [6.372, 7.932, 3.569], [9.362, 7.013, 6.152], [5.2, 6.47, 12.064], [4.058, 10.816, 11.406], [9.734, 8.954, 2.674], [12.754, 0.297, 12.848], [12.334, 10.151, 5.731], [1.612, 10.56, 0.745], [7.794, 4.468, 3.523], [11.103, 9.218, 8.963], [6.298, 6.703, 8.28]]}}, "structure_relaxed_by_dft": {"cubic_cell_side_angstrom": 13.74, "positions_angstrom": {"As": [[13.166, 5.495, 7.512], [11.817, 3.427, 7.074], [4.449, 3.294, 8.688], [5.305, 1.132, 4.161], [7.478, 10.343, 10.81], [13.387, 5.433, 2.229], [7.163, 12.667, 2.183], [4.563, 1.0, 11.951], [4.918, 5.312, 4.971], [11.421, 2.798, 9.501], [1.72, 1.46, 10.173], [10.55, 12.833, 10.824], [3.019, 5.209, 9.372], [6.541, 10.154, 7.297], [13.534, 1.687, 6.565], [12.376, 12.713, 9.111], [11.513, 5.033, 3.893], [2.797, 2.503, 6.988], [2.733, 6.334, 5.556], [4.941, 11.976, 1.394], [3.695, 0.292, 1.955], [7.682, 12.395, 12.192], [9.341, 1.282, 4.515], [9.018, 13.677, 9.061], [1.656, 4.872, 12.918], [2.936, 1.589, 13.663]], "Ge": [[1.39, 3.894, 10.656], [1.956, 10.067, 7.506], [7.245, 11.935, 8.913], [3.894, 5.399, 13.737], [0.174, 3.389, 0.664], [10.496, 10.457, 7.01], [11.609, 0.458, 5.571], [12.458, 6.047, 11.955], [7.522, 1.054, 1.08], [7.227, 2.205, 3.257], [9.329, 3.774, 5.482], [3.457, 9.255, 5.351], [7.356, 5.597, 12.339], [1.614, 12.726, 2.051], [1.393, 0.247, 12.295], [9.954, 10.433, 10.774], [13.566, 10.477, 9.045], [9.829, 4.465, 2.151], [10.635, 12.874, 7.407], [1.887, 5.525, 3.332], [8.578, 9.237, 6.057], [7.901, 10.143, 3.85], [0.785, 7.288, 12.742], [1.77, 4.778, 7.269], [5.787, 4.728, 7.204], [4.054, 13.273, 6.81], [6.253, 2.296, 13.112], [12.736, 12.221, 4.545], [8.665, 11.315, 0.551], [13.132, 13.607, 1.528], [10.307, 7.133, 12.438], [5.282, 12.504, 12.748], [1.946, 11.576, 12.232], [12.896, 4.73, 9.891], [10.343, 2.04, 2.403], [7.91, 7.948, 1.763], [13.3, 1.268, 8.995], [3.988, 3.041, 4.891], [8.9, 6.081, 0.501], [11.124, 7.47, 4.614], [4.686, 8.357, 7.517]], "Se": [[0.136, 10.245, 11.413], [1.433, 12.311, 4.376], [12.687, 1.838, 2.851], [5.282, 3.758, 1.001], [13.204, 7.518, 1.16], [2.212, 3.163, 3.283], [7.476, 3.408, 11.416], [3.36, 6.804, 1.871], [7.579, 3.176, 7.124], [9.802, 0.954, 0.378], [2.048, 12.394, 8.029], [5.559, 13.58, 8.717], [11.892, 3.976, 13.103], [7.04, 9.447, 0.175], [10.801, 9.47, 12.766], [8.67, 6.789, 10.719], [5.251, 11.288, 5.619], [3.06, 8.716, 9.217], [11.785, 11.849, 2.369], [6.467, 8.075, 3.664], [9.287, 6.956, 6.209], [5.19, 6.668, 12.202], [4.075, 10.949, 11.4], [9.896, 8.959, 2.74], [12.835, 0.236, 12.945], [12.456, 10.109, 5.665], [1.699, 10.717, 0.747], [7.729, 4.574, 3.525], [11.282, 9.228, 9.035], [6.27, 6.765, 8.367]]}}, "run_times": ["melt and quench on a learned NEP in LAMMPS, and an anneal on PET-MAD-S 1.6, 6 runs (97 to 103 atoms): 1,179 to 1,296 s each on 4 vCPUs (AMD EPYC).", "r²SCAN+rVV10 relaxation in VASP, 6 runs (97 to 103 atoms): 461 to 925 s each on 16 vCPUs (AMD EPYC).", "r²SCAN response to a field in VASP, 4 runs (97 to 103 atoms): 1,151 to 2,579 s each on 16 vCPUs (AMD EPYC, Intel Xeon).", "r²SCAN+rVV10 force constants in VASP, 4 runs (97 to 103 atoms): 335 to 617 s each on 16 vCPUs (AMD EPYC, Intel Xeon).", "r²SCAN+rVV10 elastic constants in VASP, 6 runs (97 to 103 atoms): 721 to 1,329 s each on 16 vCPUs (AMD EPYC).", "HSE06 levels in VASP, 4 runs (97 to 103 atoms): 107 to 196 s each on 16 vCPUs (AMD EPYC, Intel Xeon).", "r²SCAN optical spectrum in VASP, 4 runs (97 to 103 atoms): 563 to 764 s each on 16 vCPUs (AMD EPYC)."]}